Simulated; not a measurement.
{"formula": "LaAgAl2Si", "space_group": "Imm2", "property": "plasma frequency and Fermi velocity", "method": {"name": "r²SCAN", "program": "The DFT code and BoltzTraP2 26.3.1", "known_error": "In our tests on 28 metals, its plasma frequencies missed the measured ones by 13% in the median and were mostly too high, most of all in the magnets Fe and FeSn, at 1.7 and 2.6 times the measured."}, "notes": ["BoltzTraP2 interpolated the bands from 6843 irreducible k-points. The sums over the Fermi surface are at 300 K, without spin–orbit coupling. The plasma frequency is Drude's, unscreened. All electrons are taken to have one mean free path λ, which isn't calculated. Correlations that make electrons heavier are left out."], "values": {"plasma_frequency_eV": 2.8, "rms_fermi_velocity_1e5_m_per_s": 4.66, "resistivity_times_mean_free_path_1e-16_ohm_m2": 31.7, "lowest_plasma_frequency_eV": 2.66, "highest_plasma_frequency_eV": 2.89, "resistivity_times_mean_free_path_along_best_axis_1e-16_ohm_m2": 30.0, "resistivity_times_mean_free_path_along_worst_axis_1e-16_ohm_m2": 34.6}, "structure": {"cell": {"a": 4.261, "b": 4.337, "c": 10.921}, "sites": [["La", "2a", 0, 0, 0], ["Ag", "2b", 0, 0.5, 0.2538], ["Al", "2a", 0, 0, 0.619], ["Al", "2b", 0, 0.5, 0.7569], ["Si", "2a", 0, 0, 0.3939]], "relaxed_in": "r²SCAN", "starting_structure": "a calculated one from the Alexandria database"}, "ground_state": {"method": "r²SCAN", "program": "dft", "energy_above_hull_meV_per_atom": 29, "magnetic_order": "none"}, "notes_on_the_results": {"notes": ["The plasma frequency is 2.89 eV along b, 2.85 along a and 2.66 along c, with a root mean square of 2.80. On their own k-mesh, these sums have 0.28 states per eV and atom at the Fermi level.", "The resistivity times λ is 30.0 × 10⁻¹⁶ Ω m² along b, 30.8 along a and 34.6 along c, with a harmonic mean of 31.7.", "The remaining notes are on the crystal's structure and ground state.", "The crystal lies 29 meV per atom above another structure of this formula, one built by analogy with a form of LaPtAl₂Si, in space group I4mm."]}, "run_times": {"this_property": ["r²SCAN single point with band energies, 6 runs (5 atoms, 480 k-points): from 17 s (bands at 152 k-points) to 38 s (bands at 320 k-points) on 4 vCPUs (Intel Xeon), summing to 3.0 min.", "r²SCAN single point with band energies, 5 runs (5 atoms, 480 k-points): from 9 s (bands at 787 k-points) to 19 s (bands at 2,281 k-points) on 16 vCPUs, summing to 77 s.", "BoltzTraP2, band interpolation and Boltzmann transport, 4 runs (5 atoms, 3 bands): from 5 s (152 irreducible k-points) to 29 s (2,325 irreducible k-points) on 4 vCPUs, summing to 50 s.", "BoltzTraP2, band interpolation and Boltzmann transport (5 atoms, 3 bands, 6,843 irreducible k-points): 2.2 min on 32 vCPUs (AMD EPYC).", "Together these used 1.8 vCPU-hours."]}}